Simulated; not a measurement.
{"formula": "Zn2In2O5", "space_group": "P6_3/mmc", "property": "second-order optical susceptibility", "method": {"name": "the symmetry of the structure as r²SCAN relaxed it, within 0.03 Å", "program": "dft", "known_error": "It is exact for that structure, but the relaxation can lose a weak distortion, and can't find one that the starting structure's symmetry forbids."}, "notes": ["The remaining notes are on the crystal's structure and ground state.", "The gap of an oxide of Zn, Cd, In or tetravalent Sn in r²SCAN is often half the real one."], "structure": {"cell": {"a": 3.43, "c": 22.791}, "sites": [["Zn", "4f", "1/3", "2/3", 0.6307], ["In", "2a", 0, 0, 0], ["In", "2c", "1/3", "2/3", 0.25], ["O", "2d", "1/3", "2/3", 0.75], ["O", "4f", "1/3", "2/3", 0.1544], ["O", "4f", "1/3", "2/3", 0.5449]], "relaxed_in": "r²SCAN", "starting_structure": "a calculated one from the Materials Project"}, "values": {"powder_d_pm_per_V": 0.0, "largest_d_with_pump_and_harmonic_polarised_alike_pm_per_V": 0.0}, "ground_state": {"method": "r²SCAN", "program": "dft", "energy_above_hull_meV_per_atom": 97, "magnetic_order": "none"}, "notes_on_the_results": {"notes": ["It is zero, since the crystal has an inversion centre.", "The remaining notes are on the crystal's structure and ground state.", "The crystal's relaxation began in space group P6_3mc with 18 atoms in the primitive cell, and ended within 0.03 Å of the higher symmetry of space group P6_3/mmc."]}}